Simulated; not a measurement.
{"what": "The passage of one Pb atom through monolayer h-BN with a four-atom hole (one B and its three neighbours).", "series": ["Metals through monolayer h-BN with a four-atom hole (one B and its three neighbours) (the metal changes)", "Pb through openings in monolayer h-BN (the opening changes)"], "method": "Plane-wave PAW DFT in our DFT code, with a smooth cutoff about 510 eV, Gaussian smearing of 0.01 eV, a dipole correction and a search for lower electronic states at each minimum and top. Structures, and every value that names no other method, are from r²SCAN+rVV10 on Γ alone, at its own lattice constant. The values of HSE06+rVV10, rev-vdW-DF2, RPBE are single points at those structures, and not their own minima or saddles. HSE06's rVV10 has our DFT code's own fitted damping. RPBE has no dispersion. The periodic cell is neutral, with one guest, and the sheet free-standing, with no substrate, metal film or field. Energies are static, with no zero-point or thermal terms, and with collinear spin and no spin–orbit coupling.", "search": "The learned potential PET-MAD-S 1.6 proposed the structures: it dropped the atom on up to ten spots of each face (or of one, where they're alike) and put it at 16 random places in the sheet, all within 3.1 Å of the defect's middle, and relaxed 4 ways through, of which 1 had its minima relaxed in DFT. The minima and tops given here were then relaxed in r²SCAN+rVV10, with every atom free and the cell fixed, the tops by a climbing elastic band. The atom was also dropped into the widest channel in r²SCAN+rVV10 itself. The path is the lowest over all those hops, which may be joined through copies by symmetry. Hops that looked far lower than the highest weren't climbed. No path was tried on which the atom stays behind in place of one of the sheet's, so a lower route may exist.", "lab_check": "The barriers are unchecked, as we found no measured one for a metal's passage through a known opening. Against related measurements, mostly on supported sheets or bulk crystals, r²SCAN+rVV10 missed two of our marks. Taking a top under the free atom's energy plus 0.3 eV as passable, it gave 4 of 5 reported outcomes (3 of them inferred with DFT's help), but not the only one that was blocked, Au at bilayer silica. For K on graphene it gave a binding 46% (0.46 eV) stronger, and a height just over 7% lower, than those on graphite, against marks of 25% and 7%. It met our marks on 6 bond lengths in graphene's holes (1.2% off on average; 4 are EXAFS fits of N-doped carbon powders) and on adatoms' sites and magnetism (5 of 6 right, but not Co's site).", "known_errors": "The search can miss a lower path or minimum. A second one, with other random starts and twice the effort, moved 5 of 58 random cases' barriers by over 0.1 eV: one down by 0.4 eV (53%), and four up by 8 to 14%. Another learned potential led DFT to a barrier over 0.1 eV lower in 2 of 27 (by 4 to 5%), and to such a deeper minimum in 1 of 28 (by 7% of its binding). Cells about twice as large moved 10 barriers by 0.05 eV on average (1.5% of their mean, but 45% of the smallest), and their binding energies by up to 7%, though the cases that depend most on the k-mesh weren't among them. In 4 cases VASP, on the same structures, differed by up to 0.02 eV in the barrier (at most 8%) and up to 0.13 eV in the binding energy (29% of that one).", "definitions": "A minimum counts if the guest has pulled none of the sheet's atoms from its place and lies within 3.9 Å of the defect's axis, or else only where no other was found. A landing is the lowest such one that an atom dropped from that side relaxed into, which can lie within the sheet, or at which the proposed paths stopped at over 0.5 Å from the middle on that side, if the way from there has the same top. A barrier is the path's top over that landing, so it leaves out the energy to get away again afterwards. The binding energy is the free atom's and the empty sheet's, less that of the deepest minimum that counts, which needn't lie on the path. A height is over the sheet's middle plane, as that lies about the atom. The solid metal is fcc Pb.", "doubts": ["Some of these results are doubtful; see the notes after them."], "empty_sheet": {"cell": "B35N33", "unstrained_lattice_constant_A": 2.499, "faces_are_alike": true, "widest_straight_channel_radius_to_the_nuclei_A": 2.35, "buckling_A": 0.0, "cell_moment_muB": {"r²SCAN+rVV10": 0.0, "HSE06+rVV10": 0.0, "rev-vdW-DF2": 0.0, "RPBE": 0.0}, "highest_filled_and_lowest_empty_level_from_the_upper_vacuum_eV": {"r²SCAN+rVV10": [-6.24, -2.05], "HSE06+rVV10": [-6.78, -1.82]}, "about": "This is the lowest form that was found from starts near the plain cut. One whose atoms have hopped to other sites could be lower.", "largest_move_as_the_opening_relaxed_A": 0.27}, "free_atom_moment_muB": {"r²SCAN+rVV10": 2.0, "HSE06+rVV10": 2.0, "rev-vdW-DF2": 2.0, "RPBE": 2.0}, "outcome": "In r²SCAN+rVV10 the cell's moment is 2 μB at the upper landing and 0 at the top, so the barrier assumes that the spin changes freely on the way.", "energies": {"barrier_from_above_eV": {"r²SCAN+rVV10": 3.06, "HSE06+rVV10": 2.86, "rev-vdW-DF2": 3.07, "RPBE": 3.53}, "binding_energy_eV": {"r²SCAN+rVV10": 1.02, "HSE06+rVV10": 0.96, "rev-vdW-DF2": 1.03, "RPBE": 0.46}, "top_over_the_free_atom_eV": {"r²SCAN+rVV10": 2.04, "HSE06+rVV10": 1.9, "rev-vdW-DF2": 2.05, "RPBE": 3.07}, "deepest_minimum_over_the_solid_metal_eV": {"r²SCAN+rVV10": 2.08}, "top_over_the_solid_metal_eV": {"r²SCAN+rVV10": 5.14}, "deepest_minimum_over_an_adatom_on_the_perfect_sheet_eV": {"r²SCAN+rVV10": -0.49, "HSE06+rVV10": -0.45, "rev-vdW-DF2": -0.54, "RPBE": -0.44}, "top_over_an_adatom_on_the_perfect_sheet_eV": {"r²SCAN+rVV10": 2.57, "HSE06+rVV10": 2.41, "rev-vdW-DF2": 2.53, "RPBE": 3.09}}, "agreement": {"barrier_from_above": "The 4 functionals span 0.67 eV (22% of r²SCAN+rVV10's value), and agree on the sign.", "binding_energy": "The 4 functionals span 0.57 eV (56% of r²SCAN+rVV10's value), and agree on the sign.", "top_over_the_free_atom": "The 4 functionals span 1.17 eV (57% of r²SCAN+rVV10's value), and agree on the sign."}, "rates": {"about": "log₁₀ of the passages a second of an atom at the upper landing, by Arrhenius's law with an assumed, and not calculated, attempt frequency of 10¹³ per second. It leaves out getting away on the far side, and the atom's leaving by easier ways.", "at_100_C": {"r²SCAN+rVV10": -28.3, "HSE06+rVV10": -25.6, "rev-vdW-DF2": -28.5, "RPBE": -34.7, "spread_in_decades": 9.0}, "at_400_C": {"r²SCAN+rVV10": -9.9, "HSE06+rVV10": -8.4, "rev-vdW-DF2": -10.0, "RPBE": -13.4, "spread_in_decades": 5.0}}, "landing_from_above": {"height_A": 1.9, "nearest_neighbours_A": {"B": [3.03, 3.03, 3.03, 3.03, 3.03, 3.03]}, "guest_hirshfeld_moment_muB": 0.99, "guest_bader_charge_e": 0.36, "largest_move_of_a_sheet_atom_A": 0.07, "cell_moment_muB": {"r²SCAN+rVV10": 2.0, "HSE06+rVV10": 2.0, "rev-vdW-DF2": 2.0, "RPBE": 2.0}, "highest_filled_and_lowest_empty_level_from_the_upper_vacuum_eV": {"r²SCAN+rVV10": [-3.74, -2.71], "HSE06+rVV10": [-3.9, -2.6]}}, "top_of_the_path": {"height_A": -0.0, "nearest_neighbours_A": {"B": [2.46, 2.47, 2.47, 2.47, 2.47, 2.47]}, "guest_hirshfeld_moment_muB": 0.0, "guest_bader_charge_e": 0.18, "largest_move_of_a_sheet_atom_A": 0.12, "cell_moment_muB": {"r²SCAN+rVV10": 0.0, "HSE06+rVV10": 0.0, "rev-vdW-DF2": 0.0, "RPBE": 0.0}, "highest_filled_and_lowest_empty_level_from_the_upper_vacuum_eV": {"r²SCAN+rVV10": [-3.49, -2.38], "HSE06+rVV10": [-3.69, -2.2]}, "energy_of_bending_the_sheet_alone_eV": 0.76}, "path": {"about": "From above to below, in r²SCAN+rVV10. Energies count from the landing from above, and the images' include the smearing's entropy.", "steps": [{"minimum_eV": 0.0, "height_A": 1.9, "nearest_neighbours_A": {"B": [3.03, 3.03, 3.03, 3.03, 3.03, 3.03]}}, {"hop": "climbed", "top_eV": 3.06, "images_height_A": [1.9, 1.4, 0.66, -0.0, -0.76, -1.59, -1.9], "images_eV": [0.0, 0.36, 2.47, 3.06, 2.18, 0.13, 0.0], "images_cell_moment_muB": [2.0, 2.0, 2.0, 0.0, 2.0, 2.0, 2.0]}, {"minimum_eV": 0.0, "height_A": -1.9, "nearest_neighbours_A": {"B": [3.03, 3.03, 3.03, 3.03, 3.03, 3.03]}}], "crosses_this_far_from_the_axis_A": 0.0}, "structures": {"about": "Cartesian positions in Å, from r²SCAN+rVV10, of the guest and of 24 of the sheet's atoms about its way.", "cell": [[14.996, 0.0, 0.0], [-7.498, 12.987, 0.0], [0.0, 0.0, 14.0]], "empty": ["B -1.00 2.13 0.00", "B -2.47 4.30 0.00", "N -1.22 3.57 0.00", "B 1.34 -1.93 0.00", "N 2.48 -2.84 0.00", "B 2.34 -0.19 0.00", "N 3.70 -0.73 0.00", "B 1.00 2.13 0.00", "N 2.26 1.31 0.00", "B 0.00 4.34 0.00", "N 1.22 3.57 0.00", "B 3.76 -2.17 0.00", "B 3.61 2.09 0.00", "B 2.47 4.30 0.00", "B -4.96 -0.01 0.00", "N -3.70 -0.73 0.00", "B -3.76 -2.17 0.00", "N -2.48 -2.84 0.00", "B -2.34 -0.19 0.00", "B -3.61 2.09 0.00", "N -2.26 1.31 0.00", "B 0.00 -4.17 0.00", "B -1.34 -1.93 0.00", "N 0.00 -2.61 0.00"], "landing_from_above": ["Pb 0.00 0.00 1.89", "B -1.02 2.13 -0.01", "B -2.47 4.30 0.01", "N -1.22 3.58 0.03", "B 1.33 -1.95 -0.01", "N 2.49 -2.84 0.03", "B 2.35 -0.18 -0.01", "N 3.71 -0.73 0.03", "B 1.02 2.13 -0.01", "N 2.28 1.32 -0.06", "B 0.00 4.34 0.04", "N 1.22 3.58 0.03", "B 3.76 -2.17 0.04", "B 3.62 2.09 -0.05", "B 2.47 4.30 0.01", "B -4.96 -0.01 0.01", "N -3.71 -0.73 0.03", "B -3.76 -2.17 0.04", "N -2.49 -2.84 0.03", "B -2.35 -0.18 -0.01", "B -3.62 2.09 -0.05", "N -2.28 1.32 -0.06", "B 0.00 -4.18 -0.05", "B -1.33 -1.95 -0.01", "N 0.00 -2.64 -0.06"], "top_of_the_path": ["Pb 0.00 0.00 0.00", "B -1.08 2.22 0.01", "B -2.50 4.33 0.01", "N -1.24 3.63 0.01", "B 1.39 -2.04 0.00", "N 2.53 -2.89 0.00", "B 2.46 -0.18 -0.01", "N 3.76 -0.75 -0.01", "B 1.08 2.22 0.00", "N 2.35 1.36 -0.01", "B 0.00 4.37 0.00", "N 1.24 3.63 -0.01", "B 3.79 -2.19 -0.01", "B 3.65 2.11 0.00", "B 2.50 4.33 0.00", "B -5.00 0.00 0.00", "N -3.77 -0.75 0.00", "B -3.79 -2.19 0.00", "N -2.53 -2.89 0.00", "B -2.46 -0.19 0.01", "B -3.65 2.11 0.01", "N -2.35 1.36 0.01", "B 0.00 -4.21 0.00", "B -1.39 -2.03 0.01", "N 0.00 -2.72 0.00"]}, "notes_on_the_results": {"doubts": ["The highest band stopped early, with forces of up to 0.08 eV/Å, though its top had settled."]}, "run_times": ["relaxation with r²SCAN+rVV10 in our DFT code (2 atoms): 4 s on 8 vCPUs (AMD EPYC).", "starting structures, relaxed by the learned potential PET-MAD-S 1.6 (68 atoms): 52 s on 4 vCPUs (AMD EPYC).", "r²SCAN+rVV10 relaxations in our DFT code, with searches for lower electronic states, 21 runs (68 to 69 atoms): 28 to 340 s each on 16 vCPUs (AMD EPYC, Intel Xeon).", "a search for resting places and paths, by the learned potential PET-MAD-S 1.6 (69 atoms): 365 s on 8 vCPUs (Intel Xeon).", "r²SCAN+rVV10 climbing elastic band in our DFT code, with a search for lower electronic states at its top (69 atoms): 2,759 s on 16 vCPUs (Intel Xeon).", "single points in our DFT code, with searches for lower electronic states, by r²SCAN+rVV10, rev-vdW-DF2, RPBE, 4 runs (1 to 69 atoms): 40 to 259 s each on 16 vCPUs (AMD EPYC, Intel Xeon).", "HSE06+rVV10 single point in our DFT code, started from r²SCAN+rVV10's, with searches for lower electronic states, 2 runs (69 atoms): 19 to 22 s each on one H100.", "single points in our DFT code, with searches for lower electronic states, by r²SCAN+rVV10 (68 atoms): 55 s on 16 vCPUs (Intel Xeon).", "HSE06+rVV10 single point in our DFT code, started from r²SCAN+rVV10's, with searches for lower electronic states, 2 runs (1 to 68 atoms): 24 to 31 s each on one H200.", "r²SCAN+rVV10 relaxation of the solid metal in our DFT code (1 atoms): 18 s on 8 vCPUs (AMD EPYC)."]}